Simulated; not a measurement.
{"formula": "La3Ta2N5S2", "space_group": "I4/mmm", "property": "lattice thermal conductivity", "of": {"temperature_K": 300}, "method": {"name": "harmonic phonons by finite displacements in r²SCAN", "program": "Our DFT code for the forces and phonopy 4.13 for the interpolation, with our own scripts for the force constants and sums", "known_error": "In our tests of r²SCAN, 11 of 136 crystals with a measured structure had an imaginary mode, and in 7 crystals whose lowest mode was at 20i to 73i cm⁻¹, VASP's lay within 9 cm⁻¹ of it."}, "notes": ["The values leave out spin–orbit coupling."], "caution": "Some of these results are doubtful; see the notes after them.", "structure": {"cell": {"a": 4.097, "c": 23.23}, "sites": [["La", "2a", 0, 0, 0], ["La", "4e", 0, 0, 0.1664], ["Ta", "4e", 0, 0, 0.416], ["N", "2b", 0, 0, 0.5], ["N", "8g", 0, 0.5, 0.0921], ["S", "4e", 0, 0, 0.298]], "relaxed_in": "r²SCAN", "starting_structure": "a calculated one from the Alexandria database"}, "values": {"conductivity_W_per_m_K": null}, "ground_state": {"method": "r²SCAN", "program": "our DFT code", "energy_above_hull_meV_per_atom": 0, "magnetic_order": "none"}, "notes_on_the_results": {"notes": ["No conductivity was calculated, since the Boltzmann equation needs every phonon to be real.", "There are imaginary modes at 4 of the 4 wavevectors that were calculated. The lowest calculated mode is 149i cm⁻¹ at Γ. It has 74% of its kinetic energy on N, 13% on Ta and 11% on La, and moves the atoms mostly perpendicular to c. N moves furthest. So the crystal would distort at 0 K, unless zero-point motion prevents it. Heat can make such a structure stable, which harmonic phonons can't show.", "The remaining notes are on the crystal's structure and ground state.", "At its size, the gap in r²SCAN is typically 20 to 40% too narrow, by our tests, and can be under half the real one."]}, "run_times": {"this_property": ["Our DFT code, r²SCAN single point (12 atoms, 392 k-points): 19 s on 4 vCPUs (AMD EPYC).", "Our DFT code, r²SCAN single point, 37 runs: from 22 s (12 atoms, 392 k-points) to 57 s (24 atoms, 196 k-points) on 16 vCPUs, summing to 24 min.", "Our DFT code, r²SCAN DFPT permittivity and Born charges with their ground state (12 atoms, 243 k-points, further k-points of its own for the field's response): 63 s on 16 vCPUs (Intel Xeon).", "phonopy, phonon spectrum and thermal properties from given force constants (12 atoms): 4 s on 4 vCPUs (AMD EPYC).", "phonopy, phonon density of states from given force constants (12 atoms): 3 s on 4 vCPUs (AMD EPYC).", "Together these used 6.8 vCPU-hours."]}}